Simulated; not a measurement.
{"formula": "Na3RhH6", "space_group": "Pnma", "property": "Seebeck coefficient against doping and temperature", "of": {"carriers": "electrons"}, "method": {"name": "Boltzmann equation at a constant relaxation time, on r²SCAN's bands with spin–orbit coupling", "program": "The DFT code and BoltzTraP2 26.3.1", "known_error": "In our only tests with gaps over 1 eV in r²SCAN, on three oxides and TiCoSb, whose gaps reach 2.2 eV, it fell short of all 14 measured coefficients, typically by a third. Our checks add no k-points between the lines that a note describes, so a value can occasionally be off by several times what they show, above all where many bands cross near an edge, as in a supercell."}, "notes": ["Each mass is that of one parabolic band with as many electrons and the same conductivity or Seebeck coefficient.", "The values without an axis are for grains of all orientations side by side.", "While one sign of carrier conducts, the coefficient depends on how the relaxation time changes with energy, and not on its length. The second set of values has scattering in proportion to the density of states, which in doped crystals missed measurements by more, nearly always falling short, and sometimes had the wrong sign.", "The highest power factor is sought among the dopings of 10¹⁷ to 10²¹ per cm³ that give the coefficient the carriers' own sign, and leave the Fermi level within 0.5 eV of the gap.", "Doping only moves the Fermi level in the static crystal's bands, which is crude at 10²¹ per cm³. Phonon drag and polarons are left out, and whether the crystal can be so doped or so heated isn't calculated.", "The remaining notes are on the crystal's structure and ground state.", "The gap in r²SCAN is typically 20 to 30% too narrow, by our tests."], "structure": {"cell": {"a": 9.262, "b": 5.199, "c": 9.531}, "sites": [["Na", "4c", 0.0448, 0.25, 0.1272], ["Na", "4c", 0.2183, 0.25, 0.7505], ["Na", "4c", 0.397, 0.25, 0.0326], ["Rh", "4c", 0.2215, 0.25, 0.3996], ["H", "4c", 0.1263, 0.25, 0.545], ["H", "4c", 0.3118, 0.25, 0.25], ["H", "8d", 0.1093, 0.0308, 0.3372], ["H", "8d", 0.1694, 0.5225, 0.9635]], "relaxed_in": "r²SCAN", "starting_structure": "a calculated one from the Materials Project"}, "values": {"net_doping_per_cm3": [1e+18, 1e+19, 1e+20, 1e+21], "seebeck_coefficient_microvolt_per_K": {"300 K": [-503, -307, -132, -36], "600 K": [-598, -400, -212, -69], "900 K": [-653, -455, -261, -95]}, "seebeck_coefficient_with_scattering_by_density_of_states_microvolt_per_K": {"300 K": [-452, -258, -89, -29], "600 K": [-540, -343, -157, -50], "900 K": [-596, -398, -208, -65]}, "seebeck_coefficient_by_axis_microvolt_per_K": {"a": {"300 K": [-503, -308, -131, -35], "600 K": [-597, -400, -210, -69], "900 K": [-651, -453, -260, -92]}, "b": {"300 K": [-505, -309, -136, -41], "600 K": [-606, -409, -221, -74], "900 K": [-663, -466, -272, -102]}, "c": {"300 K": [-496, -300, -122, -8], "600 K": [-574, -376, -183, -33], "900 K": [-617, -419, -224, -67]}}, "conductivity_over_relaxation_time_1e18_per_ohm_m_s": {"300 K": [0.043, 0.43, 4.2, 32], "600 K": [0.04, 0.4, 3.9, 32], "900 K": [0.037, 0.37, 3.6, 31]}, "conductivity_over_relaxation_time_by_axis_1e18_per_ohm_m_s": {"a": {"300 K": [0.046, 0.46, 4.5, 33], "600 K": [0.043, 0.43, 4.1, 33], "900 K": [0.039, 0.39, 3.8, 32]}, "b": {"300 K": [0.06, 0.6, 5.9, 54], "600 K": [0.058, 0.58, 5.7, 53], "900 K": [0.056, 0.56, 5.6, 52]}, "c": {"300 K": [0.023, 0.23, 2.1, 8.3], "600 K": [0.019, 0.19, 1.7, 8.2], "900 K": [0.015, 0.15, 1.4, 7.9]}}, "fermi_level_above_the_conduction_band_bottom_eV": {"300 K": [-0.08, -0.02, 0.06, 0.28], "600 K": [-0.23, -0.11, 0.03, 0.27], "900 K": [-0.4, -0.22, -0.03, 0.26]}, "conductivity_mass_in_electron_masses": {"300 K": [0.65, 0.65, 0.68, 0.88], "600 K": [0.7, 0.71, 0.73, 0.89], "900 K": [0.76, 0.77, 0.78, 0.92]}, "seebeck_mass_in_electron_masses": {"300 K": [1.1, 1.1, 1.1, 1.2], "600 K": [1.1, 1.1, 1.1, 1.2], "900 K": [1.1, 1.1, 1.2, 1.1]}, "highest_power_factor_over_relaxation_time_1e10_W_per_m_K2_s": {"300 K": 7.2, "600 K": 20, "900 K": 33}, "doping_at_that_power_factor_per_cm3": {"300 K": 1e+20, "600 K": 3e+20, "900 K": 4e+20}, "seebeck_coefficient_at_that_power_factor_microvolt_per_K": {"300 K": -129, "600 K": -138, "900 K": -153}, "gap_of_these_bands_eV": 3.37}, "ground_state": {"method": "r²SCAN", "program": "dft", "energy_above_hull_meV_per_atom": 0, "magnetic_order": "none"}, "notes_on_the_results": {"notes": ["The bands have a gap of 3.37 eV, against a gap of 3.48 eV without spin–orbit coupling.", "Within 0.3 eV of their bottom, the conduction bands have minima at a point near k = (0, 0.43, 0) (2 valleys). Here k is in the reciprocal axes of the conventional cell. Valleys with a barrier of under 15 meV between them count as one. Where two bands cross, the interpolation can make the crossing look like a valley.", "The sums count the calculated bands' states within 1.2 eV of the band edges, with BoltzTraP2's limit on the Fermi function's argument (fd._FD_XMAX) set to 60. For the second set, our script finds the mean squared velocity at each energy in bins of 0.005 meV, on up to eight randomly shifted k-meshes.", "BoltzTraP2 interpolated the bands from 396 k-points that symmetry leaves distinct, and misses further points near the edges by about 1 meV. The crystal's lattice planes lie up to 9.5 Å apart, so each k-point near a band edge was put on a line of 12 across the zone, at right angles to those planes. As a check, the sums were repeated with lines of half as many, and with a Fourier series that is smoother from one line to the next, each time with other random shifts. That changes the given tables of Seebeck coefficients and conductivities by 5% or less, with a coefficient's size taken as at least 86 μV/K and at most 500."]}, "run_times": {"this_property": ["r²SCAN+SOC single point with band energies, 4 runs (40 atoms, 24 k-points): from 34 s (bands at 26 k-points) to 75 s (bands at 82 k-points) on 16 vCPUs (Intel Xeon), summing to 3.7 min.", "r²SCAN+SOC single point with band energies, 2 runs (40 atoms, 24 k-points): 4.4 min (bands at 119 k-points) and 4.4 min (bands at 120 k-points) on 16 vCPUs (Intel Xeon).", "BoltzTraP2, band interpolation and Boltzmann transport, 3 runs (40 atoms, 24 bands): from 26 s (301 irreducible k-points) to 41 s (396 irreducible k-points) on 4 vCPUs (AMD EPYC), summing to 99 s.", "BoltzTraP2, band interpolation and search for valleys (40 atoms, 24 bands, 163 irreducible k-points): 9 s on 4 vCPUs (AMD EPYC).", "Together these used 3.5 vCPU-hours."]}}